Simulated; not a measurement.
{"formula": "Mg3CuSn", "space_group": "Pmma", "property": "plasma frequency and Fermi velocity", "method": {"name": "r²SCAN", "program": "The DFT code and BoltzTraP2 26.3.1", "known_error": "In our tests on 28 metals, its plasma frequencies missed the measured ones by 13% in the median and were mostly too high, most of all in the magnets Fe and FeSn, at 1.7 and 2.6 times the measured."}, "notes": ["BoltzTraP2 interpolated the bands from 8393 irreducible k-points. The sums over the Fermi surface are at 300 K, without spin–orbit coupling. The plasma frequency is Drude's, unscreened. All electrons are taken to have one mean free path λ, which isn't calculated. Correlations that make electrons heavier are left out."], "values": {"plasma_frequency_eV": 6.5, "rms_fermi_velocity_1e5_m_per_s": 10.0, "resistivity_times_mean_free_path_1e-16_ohm_m2": 12.5, "lowest_plasma_frequency_eV": 5.46, "highest_plasma_frequency_eV": 7.83, "resistivity_times_mean_free_path_along_best_axis_1e-16_ohm_m2": 9.46, "resistivity_times_mean_free_path_along_worst_axis_1e-16_ohm_m2": 16.1}, "structure": {"cell": {"a": 8.727, "b": 3.063, "c": 7.642}, "sites": [["Mg", "2e", 0.25, 0, 0.0612], ["Mg", "4i", 0.0469, 0, 0.7122], ["Cu", "2b", 0, 0.5, 0], ["Sn", "2f", 0.25, 0.5, 0.4411]], "relaxed_in": "r²SCAN", "starting_structure": "a calculated one from the Alexandria database"}, "ground_state": {"method": "r²SCAN", "program": "dft", "energy_above_hull_meV_per_atom": 172, "magnetic_order": "none"}, "notes_on_the_results": {"notes": ["The plasma frequency is 7.83 eV along b, 5.96 along a and 5.46 along c, with a root mean square of 6.50. On their own k-mesh, these sums have 0.33 states per eV and atom at the Fermi level.", "The resistivity times λ is 9.46 × 10⁻¹⁶ Ω m² along b, 13.8 along a and 16.1 along c, with a harmonic mean of 12.5."]}, "run_times": {"this_property": ["r²SCAN single point with band energies, 16 runs (10 atoms, 216 k-points): from 9 s (bands at 189 k-points) to 95 s (bands at 1,679 k-points) on 16 vCPUs, summing to 11 min.", "BoltzTraP2, band interpolation and Boltzmann transport, 5 runs (10 atoms): from 10 s (5 bands, 78 irreducible k-points) to 81 s (6 bands, 3,096 irreducible k-points) on 4 vCPUs (AMD EPYC), summing to 2.5 min.", "BoltzTraP2, band interpolation and Boltzmann transport (10 atoms, 6 bands, 8,393 irreducible k-points): 4.9 min on 32 vCPUs (AMD EPYC).", "Together these used 5.7 vCPU-hours."]}}